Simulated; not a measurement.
{"step": "CHC* → CH* + C*", "face": "RuAl(100)", "about": "Part of a network of reactions for the thermal atomic layer deposition of RuAl on itself. The slab was cut from the crystal at rev-vdW-DF2's lattice (a = 2.993 Å), and is 8.8 Å thick, with its lowest 57% of atoms held and Al outermost. In rev-vdW-DF2 it had the lowest surface energy of 8 endings of 5 low-index faces that aren't polar, each in its smallest cell, at chemical potentials midway between those of the film's equilibria with its two neighbouring solids. In rev-vdW-DF2's tests of this slab with Cl, CO and an adatom, a finer k-mesh than the energies' moved an energy of adsorption by up to 0.02 eV (0.9%), a wider cell (where the site was the same) by 0.02 eV (0.9%), and more held layers by 0.02 eV (1.2%), where the percentages are of those energies' mean size.", "method": "Plane-wave PAW DFT in our DFT code. rev-vdW-DF2 made the structures and vibrations, from starts that learned potentials proposed, and r²SCAN+rVV10, optB88-vdW and RPBE are single points on those structures. optB88-vdW is close kin to rev-vdW-DF2, so their agreement shows little, and RPBE has no dispersion, so it binds large fragments too weakly. A star marks what is adsorbed. Each fragment is alone in its cell on a clean face, where a film that grows is crowded and rough. Energies are electronic, with no zero-point energy unless they say so. The slab is Al48Ru36, with its lowest 48 atoms held, in a cell of 1.07 nm² by 25 Å, with a dipole correction. Its k-mesh is 2×2 shifted for structures and 3×3 for energies, which are extrapolated from a Gaussian smearing of 0.2 eV. Each energy had a search for lower electronic states. rev-vdW-DF2's also tested for a magnet, and the other methods have spin only where it found one. Wavenumbers are with the slab held still, so by the reduced mass the stretch of a bond to one of its atoms is too low, by up to about half where that atom is much the lighter. Reactants and products are each at their lowest found, and apart, from runs that aren't among those timed here. Atoms count as bonded within 1.22 times the sum of their covalent radii plus 0.1 Å, and hollows of different stacking aren't told apart.", "search": "The learned potential PET-MAD began 18 scans and 40 guesses with the bonds half made, and refined the lowest, which it also tried at 24 other places. Another learned potential climbed from 32 copies of the lowest tops. DFT tried 2 of the lowest paths, and a lower one may exist. Moves between sites and conformers are taken to be faster than the step. One calculator jumped between all these structures, which is the likely cause of any warning on its trajectory's energy.", "known_errors": ["Against 15 barriers of small molecules on Ru, Rh, Ir and NiAl, derived from measurements (three are those of functionals that match molecular beams, one of them RPBE), the mean absolute error was 0.41 eV (46% of the mean size) in rev-vdW-DF2, 0.50 (55%) in r²SCAN+rVV10, 0.35 (39%) in optB88-vdW and 0.16 (18%) in RPBE. On average rev-vdW-DF2 put the 7 from the gas 0.56 eV (77%) too low, the 5 splittings on the surface 0.29 eV (31%) too low and the 3 recombinations 0.28 eV (22%) too high. In rev-vdW-DF2, 29 differences between them of over 0.2 eV (0.87 on average) were 58% off, and 86% had the right sign. So rev-vdW-DF2 missed our pass mark (0.2 eV and 25%, with differences under 50% off and 85% right in sign). RPBE met it. Trends between faces are barely tested. No measured case had a halogen, a precursor or a large ligand, or was on Mo or a silicide.", "A random 162 steps were searched again on PET-MAD alone, about three times as hard and from another seed. In rev-vdW-DF2 its top was over 0.1 eV lower (about 14% of a typical barrier) in 24, and that much higher in 11. Only 10 of the lower ones were converged saddles that lead to the products, and those were at most 0.5 eV lower.", "As a test of the program alone, VASP made r²SCAN+rVV10 single points on the same structures for 1099 steps of smaller fragments without spin. Its barriers differed from our DFT code's by a mean 0.004 eV (0.6% of their mean size), and by at most 0.03."], "outcome": "The top is a saddle that was converged on DFT's forces, with a negative curvature along its mode. DFT relaxations from its two sides gave the structures before and after it. Those could stop at 0.05 eV/Å, so either may be a shelf and no true minimum.", "top_above_the_reactants_eV": {"rev-vdW-DF2": 1.72, "r²SCAN+rVV10": 1.82, "optB88-vdW": 1.74, "RPBE": 1.8, "range": "0.10 eV, 6% of their mean size (0.10 eV without RPBE)"}, "reaction_energy_eV": {"rev-vdW-DF2": 0.9, "r²SCAN+rVV10": 0.99, "optB88-vdW": 0.88, "RPBE": 0.83, "range": "0.16 eV, 18% of their mean size (0.11 eV without RPBE)", "signs": "agree"}, "rates": {"about": "By transition-state theory, at kT/h over the highest in free energy of the top and the two sides, with no tunnelling, diffusion or count of equivalent paths. Where two fragments meet, a constant is per site, and is to be multiplied by both coverages. The adsorbate's atoms vibrate harmonically on a rigid slab, with imaginary modes and those under 50 cm⁻¹ raised to that, which understates the entropy of what is loosely bound.", "°C": [200, 300, 400], "forward": {"rev-vdW-DF2_zero_point_change_to_the_top_eV": -0.07, "rev-vdW-DF2_prefactor_over_the_top_at_300_°C_per_s": "3.6e+12", "log10_rate_constant_per_s": {"rev-vdW-DF2": [-5.0, -1.9, 0.3], "r²SCAN+rVV10": [-6.0, -2.8, -0.4], "optB88-vdW": [-5.2, -2.1, 0.1], "RPBE": [-5.9, -2.6, -0.3], "range": [1.0, 0.9, 0.7], "range_without_RPBE": [1.0, 0.9, 0.7]}}, "backward": {"rev-vdW-DF2_zero_point_change_to_the_top_eV": 0.01, "rev-vdW-DF2_prefactor_over_the_top_at_300_°C_per_s": "4.7e+12", "log10_rate_constant_per_s": {"rev-vdW-DF2": [3.8, 5.3, 6.4], "r²SCAN+rVV10": [3.8, 5.4, 6.5], "optB88-vdW": [3.4, 5.1, 6.2], "RPBE": [2.3, 4.1, 5.4], "range": [1.5, 1.3, 1.1], "range_without_RPBE": [0.4, 0.3, 0.3]}}}, "in_rev-vdW-DF2": {"apart": {"CHC*": "C to 4 Al and 1 Ru; C to 1 Al", "CH*": "C to 4 Al and 1 Ru", "C*": "C to 4 Al and 1 Ru"}, "along_the_path": {"before": {"eV_against_the_top_on_the_structures_mesh": -1.73, "parting_C1–C2_Å": 1.38, "bonded": "C to 4 Al and 1 Ru; C to 1 Al"}, "top": {"eV_against_the_top_on_the_structures_mesh": 0.0, "parting_C1–C2_Å": 2.32, "bonded": "C to 4 Al and 1 Ru; C to 2 Al and 1 Ru"}, "after": {"eV_against_the_top_on_the_structures_mesh": -0.7, "parting_C1–C2_Å": 3.29, "bonded": "C to 4 Al and 1 Ru (×2)"}}, "at_the_top": {"bonds_to_the_slab_Å": {"C1–Al(s)": [2.07, 2.07, 2.18, 2.18], "C1–Ru(s)": [2.14], "C2–Al(s)": [1.97, 1.97], "C2–Ru(s)": [2.36]}, "own_bonds_Å": {"C2–H3": 1.1}, "bader_charge_e": -3.3, "bader_charges_e": {"C1": -1.91, "C2": -1.4, "H3": 0.01}, "work_function_eV": {"clean": 3.36, "with_it": 3.75}, "d_band_centre_of_the_bonded_atoms_when_clean_eV": -1.24, "largest_move_of_a_slab_atom_Å": 0.22, "wavenumbers_cm-1": "171i 327 418 460 498 513 639 749 2947", "structure_Å": "C1 0.00 0.00 0.69; C2 -1.27 -1.91 1.06; H3 -1.54 -2.30 2.06; Ru(s) -0.07 -0.11 -1.44; Al(s) -2.09 -0.35 0.18; Al(s) -0.45 1.93 0.10; Al(s) 1.95 0.33 0.10; Al(s) 0.48 -2.06 0.18; Ru(s) -1.64 -2.46 -1.21"}}, "run_times": ["a search for a fragment's poses with the learned potential PET-MAD (87 atoms): 111 s on 16 vCPUs (AMD EPYC).", "a search for a step's saddles with the learned potential PET-MAD (87 atoms): 363 s on 16 vCPUs (AMD EPYC).", "rev-vdW-DF2 search for a saddle and its ends in our DFT code, with the learned potential PET-MAD choosing the steps (87 atoms): 817 s on 16 vCPUs (AMD EPYC).", "rev-vdW-DF2 relaxation of a slab in our DFT code (84 atoms): 28 s on 16 vCPUs (AMD EPYC).", "rev-vdW-DF2 single point on a slab in our DFT code, with a search for lower electronic states, 3 runs (84 to 87 atoms): 19 to 310 s each on 16 vCPUs (AMD EPYC).", "r²SCAN+rVV10 single point on a slab in our DFT code, with a search for lower electronic states, 2 runs (84 to 87 atoms): 89 to 151 s each on 16 vCPUs (AMD EPYC).", "optB88-vdW single point on a slab in our DFT code, with a search for lower electronic states, 2 runs (84 to 87 atoms): 42 to 62 s each on 16 vCPUs (AMD EPYC).", "RPBE single point on a slab in our DFT code, with a search for lower electronic states, 2 runs (84 to 87 atoms): 21 to 44 s each on 16 vCPUs (AMD EPYC).", "searches for saddles and their ends with a learned potential, and not DFT (87 atoms): 19 s on one shared H100.", "rev-vdW-DF2 force constants of an adsorbate by finite differences in our DFT code (87 atoms): 305 s on 16 vCPUs (AMD EPYC)."]}